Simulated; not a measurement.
{"formula": "Y4FeBi", "space_group": "C2/c", "property": "altermagnetism and spin splitting", "method": {"name": "r²SCAN", "program": "dft", "known_error": "Its classing of a given order agreed with a second analysis for all 137 antiferromagnets in our tests, so it is as sure as the calculated order and structure."}, "notes": ["The values leave out spin–orbit coupling.", "The remaining notes are on the crystal's structure and ground state.", "r²SCAN puts the magnetic metals Cr, Fe and Co too low in energy beside many of their compounds, so one that has been made can seem unstable, most of all where that element is among its competing phases.", "r²SCAN can give a metal moments that are too large, or that the real one lacks, and can choose the wrong order."], "structure": {"cell": {"a": 8.998, "b": 13.543, "c": 6.126, "beta": 114.5}, "sites": [["Y", "8f", 0.1092, 0.1722, 0.0697], ["Y", "8f", 0.222, 0.4276, 0.341], ["Fe", "4e", 0, 0.9995, 0.25], ["Bi", "4e", 0, 0.6254, 0.25]], "relaxed_in": "r²SCAN", "starting_structure": "a calculated one from the Alexandria database"}, "values": {"is_altermagnet": false, "largest_spin_moment_within_a_sphere_μB": 2.54}, "ground_state": {"method": "r²SCAN", "program": "dft", "energy_above_hull_meV_per_atom": 91, "magnetic_order": "antiferromagnetic"}, "notes_on_the_results": {"notes": ["In the calculated order, spins are parallel out to 6.13 Å, and opposed in all of the Fe–Fe pairs at 7.99 Å and in all at 8.01 Å. The real crystal's pattern can be another.", "It isn't an altermagnet, since a translation takes one spin's atoms to the other's, which makes the two spins' bands the same at every k-point. None of the orders that were searched is one."]}}